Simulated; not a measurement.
{"formula": "ScHf5Co6", "space_group": "Immm", "property": "electric field gradients and quadrupole couplings", "method": {"name": "r²SCAN", "program": "dft", "known_error": "In our tests on 74 crystals, none a known magnet or with a U, 83 quadrupole couplings lay typically 10% from the measured ones, but small ones can be far off, and in four salts with nearly degenerate d orbitals Fe's Mössbauer splittings were mostly 1.6 to 3 times too large."}, "notes": ["The gradients are for atoms at rest. Vzz is the tensor's principal value of largest size. A coupling is the size of eQVzz/h, for the isotope's tabulated quadrupole moment Q (Stone, IAEA, INDC(NDS)-0833, 2021). A site's number counts its element's sites in the structure's order.", "Spin–orbit coupling is left out, which can move the gradients at and beside Hf. In our tests it moved some heavy elements' by next to nothing, and Bi's in Bi₂Se₃ by over half.", "The gradients are those of the magnetic state, whose order, uneven filling of the orbitals or slight distortion can give a site a gradient or an asymmetry that the structure's symmetry forbids. Where it makes a site's atoms differ, the largest is given. An NQR line leaves out the hyperfine field of that order, which would split it.", "The remaining notes are on the crystal's structure and ground state.", "r²SCAN can give a metal moments that are too large, or that the real one lacks, and can choose the wrong order."], "caution": "Some of these results are doubtful; see the notes after them.", "values": {"sites": {"Sc": {"Vzz_1e21_V_per_m2": -0.16, "asymmetry": 0.59, "Vzz_axis": "along a", "isotope": "45Sc", "quadrupole_coupling_size_MHz": 0.828, "highest_NQR_line_MHz": 0.171}, "Hf1": {"Vzz_1e21_V_per_m2": 3.93, "asymmetry": 0.42, "isotope": "177Hf", "quadrupole_coupling_size_MHz": 320, "highest_NQR_line_MHz": 67.4}, "Hf2": {"Vzz_1e21_V_per_m2": -0.28, "asymmetry": 0.76, "isotope": "177Hf", "quadrupole_coupling_size_MHz": 23.2, "highest_NQR_line_MHz": 4.67}, "Hf3": {"Vzz_1e21_V_per_m2": -1.82, "asymmetry": 0.61, "isotope": "177Hf", "quadrupole_coupling_size_MHz": 148, "highest_NQR_line_MHz": 30.6}, "Co1": {"Vzz_1e21_V_per_m2": null}, "Co2": {"Vzz_1e21_V_per_m2": null}}}, "structure": {"cell": {"a": 4.475, "b": 6.327, "c": 13.427}, "sites": [["Sc", "2a", 0, 0, 0], ["Hf", "2d", 0.5, 0, 0.5], ["Hf", "4i", 0, 0, 0.333], ["Hf", "4j", 0.5, 0, 0.1647], ["Co", "4h", 0, 0.2443, 0.5], ["Co", "8l", 0, 0.253, 0.1688]], "relaxed_in": "r²SCAN", "starting_structure": "a guess, made by putting other elements into another crystal's structure, and relaxing or resizing it with learned potentials"}, "ground_state": {"method": "r²SCAN", "program": "dft", "energy_above_hull_meV_per_atom": 0, "magnetic_order": "ferromagnetic"}, "notes_on_the_results": {"notes": ["In 10²¹ V/m², Vzz comes out as −0.25 (asymmetry 0.49) at Co1 and +0.07 (asymmetry 0.99) at Co2. That isn't given as a value, since it changes much with the k-points.", "At Sc, a coarser mesh of k-points changes the gradient by 8%.", "At Hf1, Hf2 and Hf3, a coarser mesh of k-points may change the gradient by up to a quarter, or by 0.04 × 10²¹ V/m² where it is small.", "Where the asymmetry is near 1, Vzz's sign and axis say little."]}, "run_times": {"this_property": ["r²SCAN single point with electric field gradients, 2 runs (12 atoms, spin-polarised): 44 s (480 k-points) and 71 s (960 k-points) on 16 vCPUs (AMD EPYC)."]}}